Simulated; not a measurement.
{"formula": "Cu2CoSiO5", "space_group": "C2/m", "property": "dielectric response", "method": {"name": "r²SCAN+U (U = 2.3 eV on Co) finite displacements for the vibrations and the Born charges, by forces and Berry phases, and HSE06 perturbation theory for the electronic permittivity, at 0 K, in its magnetic order and averaged over that order's domains", "program": "dft", "known_error": "In our tests of this method on magnetic insulators in which HSE06 gave a value, most of them with a U, the electronic permittivity was typically 5% from the measured one (12 crystals, whose mean errors reached 10%), and the static one typically 7% (15, many measured at room temperature, whose mean errors reached 21%)."}, "notes": ["Perturbation theory here doesn't take r²SCAN with spin, so the electronic permittivity is HSE06's, on the same structure.", "The indices and the reflectance, at normal incidence, hold well below the gap and above the vibrations, and the polarisability is by Clausius and Mossotti's relation. A single permittivity is a mean over directions, and the single index and the reflectance follow from the mean electronic permittivity. The principal indices are listed lowest first, and the birefringence is their spread.", "Tensors have x along a and y in the plane of a and b, and a Born tensor is that of the atom at its site's listed position, with a row for each direction of the field. An element's sites are numbered in the structure's order.", "The listed frequencies are harmonic, at Γ and transverse, with each degenerate set given once. Stability away from Γ wasn't calculated.", "The remaining notes are on the crystal's structure and ground state.", "r²SCAN binds monovalent Cu in oxides too weakly against divalent Cu and the metal, by about 0.1 eV for each Cu atom in our test against measurement. So it makes Cu₂O unstable against CuO and Cu, though the real one is stable.", "r²SCAN+U can choose the wrong magnetic order, or give one to a crystal that really has none."], "caution": "Some of these results are doubtful; see the notes after them.", "structure": {"cell": {"a": 9.453, "b": 6.26, "c": 7.899, "beta": 118.43}, "sites": [["Cu", "4e", 0.25, 0.25, 0], ["Cu", "4i", 0.1109, 0, 0.199], ["Co", "4h", 0, 0.2647, 0.5], ["Si", "4i", 0.2724, 0, 0.651], ["O", "4i", 0.1082, 0, 0.4378], ["O", "4i", 0.1272, 0, 0.9681], ["O", "4i", 0.4346, 0, 0.6312], ["O", "8j", 0.2464, 0.218, 0.7482]], "relaxed_in": "r²SCAN+U (U = 2.3 eV on Co)", "starting_structure": "a calculated one from the Open Quantum Materials Database"}, "values": {"static_permittivity": 8.35, "electronic_permittivity": 3.6, "ionic_permittivity": 4.75, "refractive_index": 1.9, "principal_refractive_indices": [1.856, 1.899, 1.937], "birefringence": 0.081, "reflectance_below_the_gap": 0.096, "electronic_polarisability_Å3_per_formula_unit": 11.4, "static_permittivity_tensor": [[8.02, 0, 1.13], [0, 8.88, 0], [1.13, 0, 8.15]], "electronic_permittivity_tensor": [[3.61, 0, -0.15], [0, 3.61, 0], [-0.15, 0, 3.59]], "born_charges_e": [{"site": "Cu1", "mean": 1.75, "tensor": [[1.5, 0.97, -0.74], [0.95, 1.96, 0.21], [-0.67, 0.3, 1.79]]}, {"site": "Cu2", "mean": 2.11, "tensor": [[2.18, 0, -0.16], [0, 1.84, 0], [0.04, 0, 2.32]]}, {"site": "Co", "mean": 2.27, "tensor": [[2.32, 0, 0.11], [0, 2.34, 0], [0.21, 0, 2.16]]}, {"site": "Si", "mean": 3.36, "tensor": [[3.33, 0, -0.03], [0, 3.58, 0], [-0.29, 0, 3.15]]}, {"site": "O1", "mean": -1.98, "tensor": [[-1.66, 0, 0.14], [0, -1.61, 0], [0.08, 0, -2.67]]}, {"site": "O2", "mean": -1.59, "tensor": [[-1.75, 0, 0.11], [0, -1.83, 0], [-0.1, 0, -1.18]]}, {"site": "O3", "mean": -1.93, "tensor": [[-2.5, 0, 0.32], [0, -1.84, 0], [0.36, 0, -1.45]]}, {"site": "O4", "mean": -2.0, "tensor": [[-1.71, -0.05, 0.12], [0.09, -2.22, -0.43], [0.18, -0.66, -2.06]]}], "infrared_active_frequencies_cm-1": [108, 117, 126, 140, 154, 157, 209, 234, 234, 238, 278, 295, 302, 372, 377, 453, 470, 470, 515, 520, 521, 556, 580, 840, 853, 874, 933], "permittivity_that_each_adds": [0.53, 0.01, 0.01, 0.53, 0.07, 0.04, 0.13, 0.01, 0.04, 0.76, 0.31, 0.34, 0.09, 0.12, 0.23, 0.08, 0.09, 0.19, 0.08, 0.11, 0.08, 0.15, 0.18, 0.07, 0.15, 0.17, 0.16], "other_optical_frequencies_cm-1": [104, 115, 143, 172, 187, 209, 232, 247, 275, 284, 309, 321, 377, 425, 466, 493, 502, 556, 576, 605, 835, 853, 888, 965], "highest_polar_longitudinal_frequency_cm-1": 1006}, "ground_state": {"method": "r²SCAN+U", "program": "dft", "energy_above_hull_meV_per_atom": 37, "magnetic_order": "antiferromagnetic"}, "notes_on_the_results": {"notes": ["Of the 4.75 that the ions add to the mean permittivity, 0.76 comes from the vibration at 238 cm⁻¹ (kinetic energy 50% O, 31% Co and 11% Cu), 0.53 from that at 140 cm⁻¹ (65% Cu, 19% Co and 15% O) and 0.53 from that at 108 cm⁻¹ (79% Cu and 11% O). The polar vibrations' mean frequency, weighted by what each adds and taken over inverse squares, is 206 cm⁻¹.", "The lowest optical vibration's kinetic energy is 71% Cu and 28% Co, and the highest one's 59% O and 41% Si.", "Where the gap without exact exchange is narrow or closed, as it is here, HSE06's electronic permittivity can be far off.", "The structure's symmetry forbids piezoelectricity.", "For comparison, the crystal was relaxed again and calculated wholly in PBEsol, with a U of 3.32 eV on Co and 7 eV on Cu. Its volume there is the same. Its gap on the k-mesh is then 1.53 eV. That gives a mean electronic permittivity of 4.64 and a static one of 9.01, with the lowest vibration at 111 cm⁻¹. That relaxation, and any run in PBEsol with phonons or Berry phases, count in this record's times, but not in its values.", "The remaining notes are on the crystal's structure and ground state.", "In its magnetic order, a distortion shifts atoms by up to 0.04 Å, which is averaged out in the structure that is given.", "The crystal has moments on Cu, which has no U, and in our tests on such compounds the gap in r²SCAN+U was typically a third of HSE06's."]}, "run_times": {"this_property": ["r²SCAN+U finite-difference Γ-point phonons with their ground state (36 atoms, 60 k-points, spin-polarised): 5.9 h on 16 vCPUs (AMD EPYC).", "r²SCAN+U single point with Berry-phase polarisation, 55 runs (36 atoms, 147 k-points, spin-polarised): 12 to 31 min each on 16 vCPUs (AMD EPYC), summing to 18 h.", "HSE06 single point (36 atoms, 24 k-points, spin-polarised): 42 min on 16 vCPUs (AMD EPYC).", "HSE06 DFPT permittivity and Born charges with their ground state (36 atoms, 24 k-points, spin-polarised): 1.7 h on 32 vCPUs (AMD EPYC).", "PBEsol+U single point, 3 runs (36 atoms, spin-polarised): from 14 s (24 k-points) to 36 s (112 k-points) on 16 vCPUs (AMD EPYC), summing to 69 s.", "PBEsol+U search for the lowest filling of the orbitals (36 atoms, 9 k-points, spin-polarised, light settings): 1.9 min on 4 vCPUs (AMD EPYC).", "PBEsol+U relaxation (36 atoms, 24 k-points, spin-polarised, 6 steps): 29 s on 16 vCPUs (AMD EPYC).", "PBEsol+U single point with band energies, 3 runs (36 atoms, 112 k-points, spin-polarised): from 34 s (bands at 15 k-points) to 74 s (bands at 104 k-points) on 16 vCPUs (AMD EPYC), summing to 2.8 min.", "PBEsol+U DFPT Γ-point phonons, permittivity and Born charges with their ground state (36 atoms, 40 k-points, 96-point k-mesh for the field's response in a reduced basis, spin-polarised): 2.8 h on 32 vCPUs (AMD EPYC).", "Together these used 539 vCPU-hours."]}}